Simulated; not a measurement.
{"formula": "CrIrBe4", "space_group": "F-43m", "property": "optical response and colour of a metal", "method": {"name": "r²SCAN", "program": "dft", "known_error": "In our tests on 21 metals, its reflectance near 633 nm missed the measured one by 4 percentage points in the median, but by 19 to 28 in copper, TiN and AuAl₂, and in an earlier test by 38 in VN."}, "notes": ["The spectrum is that of independent particles, without local fields or spin–orbit coupling. The free electrons' damping isn't calculated, but taken as 0.1 eV. The transitions between bands are smeared by 0.1 eV, and their lifetimes, which would smooth peaks and dips, are left out.", "A reflectance is a flat surface's at normal incidence, and the colour is that of its mirror reflection in daylight. They and ε are means over polarisations. The film is free-standing and has that mean ε, and the sunlight is AM1.5G. The sphere is far smaller than the wavelength, and a value for a range is a mean over photon energy. The dip is the lowest clear local minimum from 390 to 750 nm, and its place is only rough.", "These are the figures of the magnetic order that is given, and can change much with that order. The plasma energy and colour can be far off if the moments are false.", "The lowest plasmon is taken as the first energy at which ε₁ rises through zero with an ε₂ under 2, or under 5 if that zero is sharp. The strongest peak of energy loss can lie far higher.", "The remaining notes are on the crystal's structure and ground state.", "r²SCAN can give a metal moments that are too large, or that the real one lacks, and can choose the wrong order."], "values": {"unscreened_plasma_energy_of_free_electrons_eV": 3.79, "lowest_plasmon_eV": 7.16, "interband_onset_eV": null, "reflectance_percent": {"450 nm": 43, "550 nm": 49, "633 nm": 45, "650 nm": 45}, "permittivity_at_633_nm": {"ε1": 12, "ε2": 16}, "dip_in_reflectance": {"wavelength_nm": 460, "reflectance_percent": 43}, "interband_ε2": {"0.5 eV": 12, "0.75 eV": 18, "1 eV": 17, "1.25 eV": 13, "1.5 eV": 16, "2 eV": 16, "3 eV": 24, "5 eV": 9.4}, "colour_CIELAB": {"L*": 75, "a*": -3, "b*": 3, "C*": 4}, "sunlight_absorbed_by_an_opaque_piece_percent": 52, "daylight_through_a_10_nm_film_percent": 23, "absorption_of_a_small_sphere_in_water_um2_per_um3": {"400 to 700 nm": 9.0, "700 to 1350 nm": 5.1}, "mean_interband_ε2_from_800_to_2500_nm": 15}, "structure": {"cell": {"a": 6.116}, "sites": [["Cr", "4a", 0, 0, 0], ["Ir", "4c", 0.25, 0.25, 0.25], ["Be", "16e", 0.6249, 0.6249, 0.6249]], "relaxed_in": "r²SCAN", "starting_structure": "a calculated one from the Alexandria database"}, "ground_state": {"method": "r²SCAN", "program": "dft", "energy_above_hull_meV_per_atom": 0, "magnetic_order": "ferromagnetic"}, "notes_on_the_results": {"notes": ["The mean ε₁ first rises through zero at 0.68 eV, but with an ε₂ of 18 that is too damped to count as a plasmon. The lowest zero that is sharp, or has little loss, is the plasmon at 7.16 eV.", "Up to 8 eV, the mean ε₂ of the transitions between bands has local peaks of 20 at 0.9 eV, 21 at 2.2 eV and 25 at 3.1 eV. It is already over 1 at 0.3 eV, the lowest energy that is looked at, so no onset is given. A clear window, in which it stays under 1 just above the plasmon, is looked for only where the plasmon lies under 5 eV.", "Between 0.5 and 5 eV, a small sphere of it in water absorbs with its most prominent peak at 2.56 eV, where its cross-section for each volume is 12 μm² per μm³ and ε is 7.5 + 15i. By 5 eV that cross-section has risen further, to 57. The sphere's plasmon needs ε₁ near −3.5 and a small ε₂."]}, "run_times": {"this_property": ["r²SCAN single point with independent-particle optics (6 atoms, 12×12×12 k-mesh, 53 bands, k·p interpolation between the k-points, spin-polarised): 48 s on 4 vCPUs (Intel Xeon)."]}}